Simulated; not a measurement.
{"formula": "Cs2Pd(N3)4", "space_group": "P2_1/c", "property": "point defect", "of": {"defect": "S on N's site", "site": ["N", "4e", 0.2343, 0.5198, 0.0825]}, "method": {"name": "r²SCAN supercell at one k-point, searched from several starting structures in PBEsol, corrected for its size, and set against HSE06's band edges", "program": "VASP 6.6.1, with our DFT code for the band edges and the permittivity, and pydefect 0.10.1 for the correction"}, "notes": ["Only the nearest neighbours are listed, so longer bonds may be left out.", "The remaining notes are on the crystal's structure and ground state.", "r²SCAN makes azides too stable beside N₂. So an azide can seem stable though the real one would release energy by giving off N₂.", "The gap in r²SCAN is typically 20 to 30% too narrow, by our tests."], "caution": "Some of these results are doubtful; see the notes after them.", "values": {"stable_charges": null, "transition_levels": null, "formation_energy_with_fermi_level_at_valence_band_top_eV": null, "formation_energy_with_fermi_level_in_mid_gap_eV": null}, "structure": {"cell": {"a": 7.158, "b": 7.331, "c": 11, "beta": 104.83}, "sites": [["Cs", "4e", 0.2901, 0.161, 0.3184], ["Pd", "2a", 0, 0, 0], ["N", "4e", 0.1336, 0.5731, 0.3649], ["N", "4e", 0.1585, 0.6794, 0.6265], ["N", "4e", 0.1928, 0.6685, 0.0993], ["N", "4e", 0.2343, 0.5198, 0.0825], ["N", "4e", 0.2935, 0.6348, 0.3887], ["N", "4e", 0.4471, 0.6945, 0.4025]], "relaxed_in": "r²SCAN", "starting_structure": "a calculated one from the Open Quantum Materials Database"}, "ground_state": {"method": "r²SCAN", "program": "our DFT code", "energy_above_hull_meV_per_atom": 285, "magnetic_order": "none"}, "notes_on_the_results": {"notes": ["Charges from +1 to −3 were calculated, in a supercell of 60 atoms whose images lie 10.2 Å apart. There, at one mean-value k-point, away from Γ, VASP relaxed 18 defect structures with PBEsol, and then, with r²SCAN, the best at each charge that the defect held. A relaxation stops, often at its first step in the second functional, once it is predicted to gain under 4 meV more in the first or 8 meV in the second, and that gain is counted. One that runs out of steps may have up to 50 meV left. The size correction (after Kumagai and Oba) uses a static permittivity of 4.9 to 9.6 by axis. Of three sites it is on the one that is lowest at a charge of +1, by 0.35 and 2.14 eV in PBEsol. Its other charges were started only there, and on another site its levels may differ. Of the six sites that N has, only three were calculated.", "The band edges are HSE06's, by our DFT code, 3.0 eV apart. Aligned by the mean electrostatic potential, HSE06's valence-band top lies 0.60 eV below r²SCAN's, and its conduction-band bottom 0.50 eV above r²SCAN's, whose gap is 1.91 eV with the supercell's settings. Unless it is said below, a deep level stays put while those edges move, so its depth changes by that edge's shift.", "The defect's levels aren't settled, since at a charge of −1 a run didn't finish or didn't settle.", "The study goes on without counting those runs of the defect, so none of the numbers below is settled. As the Fermi level rises through the gap, the defect's charge goes from +1 to 0, then −1. (+1/0) lies 1.46 eV above the valence-band top and 1.54 eV below the conduction-band bottom. (0/−1) lies 2.07 eV above the valence-band top and 0.93 eV below the conduction-band bottom. A missing state could only deepen the donor level.", "At a charge of +1, it has 1 N at 1.55 Å, where N had 1 N at 1.16 Å, and lies 0.6 Å off the site. At a charge of 0, with one unpaired electron and 48% of the atoms' spin on one Pd, it has 1 N at 1.56 Å, where N had 1 N at 1.16 Å, and lies 0.5 Å off the site. At a charge of −1, it has 1 N at 1.71 Å, where N had 1 N at 1.16 Å, and lies 0.8 Å off the site, and one N atom has moved 0.8 Å away from the defect's site.", "Formation energy, not settled: 2.33 eV with the Fermi level in mid-gap (0.86 eV at the valence-band top and 1.40 eV at the conduction-band bottom), with chemical potentials, counted from the elements at 0 K, of −2.14 eV for S and 0.00 eV for N, in equilibrium with solid CsN₃ from the Materials Project and solid Cs₂S from the Materials Project. By these energies the crystal can't form from N₂ at 1000 K and 1 bar (−1.03 eV for N), so, of the growths that its competing phases allow, the one that needs the least of that gas is taken, whether or not it is the best. These energies put the crystal 278 meV per atom above its competing phases of other formulas, so it is taken as level with them, which narrows the chemical potentials' range or fixes them.", "At a charge of +1 the defect can capture an electron from the conduction-band bottom, which frees 1.54 eV. Its luminescence isn't settled, since its levels aren't, so these numbers are only for information. The atoms then move, by 5.0 amu^½ Å in mass-weighted distance, and give 0.74 eV to phonons, so the emission peaks at 0.79 eV. Of that relaxation, 0.29 eV is the correction for the cell's size, mostly for the ions' polarisation beyond it. The motion and its forces are only those within the cell. By the forces that set off that motion, the phonons' mean energy is 64 meV, and so the Huang–Rhys factor is 12. That makes the band 0.51 eV wide at half its height in the cold, and 0.56 eV at 300 K. The two states' parabolas cross 0.21 eV up, which is the classical barrier to capture without light. Any error in HSE06's gap passes into these energies.", "At a charge of −1 at least one starting structure didn't settle, or rearranged the whole cell, and is left out."], "on_the_method": {"known_error": "Twenty donors' levels were 0.15 eV from measured ones on average, but the seven deeper than 0.1 eV were 0.4 off and the worst 1.4; formation energies were 0.5 eV off for Schottky and Frenkel pairs, nearly all in halides, and a like calculation of neutral oxygen vacancies was 0.8 eV off."}}, "run_times": {"this_property": ["Our DFT code, r²SCAN single point (30 atoms, 24 k-points): 10 s on 4 vCPUs (AMD EPYC).", "Our DFT code, HSE06 single point with band energies (30 atoms, 24 k-points, bands at 2 k-points): 3.3 min on 32 vCPUs (Intel Xeon).", "Our DFT code, r²SCAN single point with band energies (30 atoms, 36 k-points, bands at 4 k-points): 7 s on 16 vCPUs (Intel Xeon).", "Our DFT code, r²SCAN DFPT Γ-point phonons, permittivity and Born charges with their ground state (30 atoms, 24 k-points, further k-points of its own for the field's response): 2.8 min on 16 vCPUs (Intel Xeon).", "pydefect, finite-size charge corrections, 17 runs: 2 to 4 s each on 4 vCPUs, summing to 42 s.", "Its runs, timed or not, include those on the perfect crystal, and any on an element, but not those behind its hull of competing phases."]}}